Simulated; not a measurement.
{"material": "Rh(111) on SnO₂(101) (rutile structure)", "family": "metal films on oxides and halides", "design": {"metal": "Rh(111)", "substrate": "SnO2(101)"}, "interface": "Rh(111) on SnO₂(101) (rutile structure)", "metal_structure": "fcc", "model": "A clean film on a clean face, at 0 K. It is strained to a common cell with at least six of its atoms to a layer, and never to a smaller one or a multiple of that, even where the two lattices match, so it usually meets the face at many different sites. The work of adhesion is the work to part them, or twice the metal's surface energy if that is less. The contact angle follows from it by the Young–Dupré equation.", "method": "r²SCAN+rVV10 with PAW at 450 eV, in the DFT code. The learned potential PET-MAD searched for the face's reconstruction and the film's placing, and DFT relaxed the lowest that it found, with the ceramic's lower half held and the film's outer layers rigid. There is no dipole correction. Each material's crystal and surface energy, and an insulator's band edges, were calculated once beforehand, and aren't among this design's timed runs.", "check_against_measurements": {"summary": "The work of adhesion was compared with published wetting, mostly read at second hand (Harding 1970, Ogino 1973, Li 1992, Gladkikh 2015, and others). Nearly all is of liquid drops, whose works were divided by 0.78, the median ratio of the liquids' measured tensions to the calculated surface energies. On 46 pairs, changes were 0.73 J/m² off, against 0.84 for predicting none, but changes of substrate alone were no better than predicting none, and Fe, Co and Ni on silica came out about 1 J/m² too low. So the least change is supported only for a change of metal. A single contact angle, fitted to all pairs, does better, at 0.60. Pairs that reacted in the laboratory were left out, though some are allowed here, such as Ti on MgO. The angle was not scored, and the height and the barrier are unchecked. Three pairs that were found later, on Y₂O₃ and BaTiO₃, were missed by 0.4 to 0.6 J/m², and leave those figures nearly as they are. Only 16 of the listed crystals were compared, so the rest are unchecked, as are films of Sb, Bi and compounds.", "properties": {"work of adhesion": {"bar": "missed, with an error in a change of 0.73 J/m² where at most 0.45 was allowed, and 73% of signs right where 80% were needed", "least_change_taken_as_resolved": "0.8 J/m²"}}, "failed": {"a work of adhesion's change between two substrates": "an error in a change of 0.68 J/m², against a bar of 0.45 and 0.60 for predicting no change"}}, "warnings": ["A barrier below about 1 eV may be no barrier at all, since r²SCAN's Fermi level stops near its own conduction edge, which lies up to 0.8 eV below HSE06's."], "work_of_adhesion_J_per_m2": 2.18, "work_to_part_J_per_m2": 2.18, "work_to_part_before_sides_relax_J_per_m2": 2.9, "work_to_part_by_PET_MAD_J_per_m2": 1.57, "given_back_as_sides_relax_J_per_m2": {"film": 0.06, "ceramic": 0.66}, "contact_angle_degrees": 100, "metal_surface_energy_J_per_m2": 2.67, "ceramic_surface_energy_mean_of_both_faces_J_per_m2": 1.94, "first_layer_above_highest_ceramic_atom_angstrom": 1.74, "first_layer_to_nearest_ceramic_atom": {"Rh–O": {"least_angstrom": 2.02, "mean_angstrom": 2.44, "film_atoms": 13, "film_atoms_near_the_least": 8, "near_means_within_angstrom": 0.35}, "Rh–Sn": {"least_angstrom": 2.67, "mean_angstrom": 3.02, "film_atoms": 13, "film_atoms_near_the_least": 6, "near_means_within_angstrom": 0.35}}, "in_the_top_angstrom_of_a_cell_of_the_bare_face": "2 O and 2 Sn", "area_angstrom2": 81.5, "film_principal_strains": [0.0682, -0.0558], "angle_as_laid_between_film_shortest_in_plane_bond_and_face_shortest_repeat_degrees": 9.8, "k_mesh": [4, 3, 1], "electron_barrier_with_HSE06_edges_eV": 0.29, "ceramic_HSE06_gap_on_its_mesh_eV": 2.92, "barrier_range_over_the_middle_atoms_eV": 0.47, "barrier_definition": "The bulk's HSE06 conduction edge, lined up on the electrostatic potential at the slab's middle atoms, less the slab's r²SCAN+rVV10 Fermi level. The range is the span of those atoms' line-ups. That span is between single sites of a thin, relaxed slab, and isn't the mean's error. In 173 test designs the innermost atoms alone moved the mean by at most about 0.25 eV.", "bulk_HSE06_and_r2SCAN_edges_seconds_on_16_CPUs": 33, "structure_relaxed_by_PET_MAD": {"cell_angstrom": [[-5.723, 4.746, 0.0], [-5.723, -9.492, 0.0], [0.0, 0.0, 28.972]], "elements": ["O", "O", "O", "O", "O", "O", "Sn", "Sn", "Sn", "Sn", "Sn", "Sn", "O", "O", "O", "O", "O", "O", "O", "O", "O", "O", "O", "O", "Sn", "Sn", "Sn", "Sn", "Sn", "Sn", "O", "O", "O", "O", "O", "O", "O", "O", "O", "O", "O", "O", "Sn", "Sn", "Sn", "Sn", "Sn", "Sn", "O", "O", "O", "O", "O", "O", "O", "O", "O", "O", "O", "O", "Sn", "Sn", "Sn", "Sn", "Sn", "Sn", "O", "O", "O", "O", "O", "O", "Rh", "Rh", "Rh", "Rh", "Rh", "Rh", "Rh", "Rh", "Rh", "Rh", "Rh", "Rh", "Rh", "Rh", "Rh", "Rh", "Rh", "Rh", "Rh", "Rh", "Rh", "Rh", "Rh", "Rh", "Rh", "Rh", "Rh", "Rh", "Rh", "Rh", "Rh", "Rh", "Rh", "Rh", "Rh", "Rh", "Rh", "Rh", "Rh", "Rh", "Rh", "Rh", "Rh", "Rh", "Rh", "Rh", "Rh", "Rh", "Rh", "Rh", "Rh", "Rh"], "positions_angstrom": [[-4.739, -6.24, 5.5], [-4.739, 3.252, 5.5], [-4.739, -1.494, 5.5], [-7.601, -0.881, 5.5], [-7.601, -5.627, 5.5], [-1.878, -0.881, 5.5], [-6.362, -2.191, 6.372], [-6.362, -6.936, 6.372], [-6.362, 2.555, 6.372], [-9.223, -4.93, 6.372], [-3.501, -0.184, 6.372], [-3.501, -4.93, 6.372], [-8.072, -3.282, 7.063], [-2.35, 1.464, 7.063], [-2.35, -3.282, 7.063], [-5.211, -8.584, 7.063], [-5.211, 0.908, 7.063], [-5.211, -3.838, 7.063], [-6.555, -1.454, 8.25], [-6.555, -6.2, 8.25], [-6.555, 3.292, 8.25], [-3.694, -5.666, 8.251], [-9.416, -5.666, 8.251], [-3.694, -0.92, 8.251], [-8.227, -2.419, 8.975], [-8.227, -7.165, 8.975], [-2.504, -2.419, 8.975], [-11.088, -4.701, 8.975], [-5.366, 0.045, 8.975], [-5.366, -4.701, 8.975], [-7.017, -3.824, 9.797], [-1.295, 0.922, 9.797], [-7.017, 0.922, 9.797], [-9.879, -3.295, 9.797], [-4.156, 1.451, 9.797], [-4.156, -3.295, 9.797], [-5.454, -5.619, 10.858], [-5.46, 3.859, 10.85], [-5.47, -0.861, 10.864], [-8.331, -1.487, 10.856], [-8.313, -6.251, 10.852], [-2.604, -1.504, 10.862], [-4.288, -7.136, 11.64], [-4.281, 2.364, 11.626], [-4.314, -2.361, 11.652], [-7.142, -4.746, 11.643], [-1.418, -0.0, 11.625], [-7.176, 0.017, 11.648], [-6.017, -3.203, 12.462], [-5.975, -8.003, 12.464], [-5.948, 1.473, 12.483], [-8.844, -3.907, 12.449], [-3.108, 0.856, 12.43], [-3.135, -3.829, 12.512], [-4.376, -6.244, 13.494], [-4.338, 3.204, 13.499], [-4.408, -1.484, 13.565], [-7.273, -0.822, 13.519], [-7.201, -5.632, 13.519], [-1.526, -0.912, 13.494], [-6.184, -2.311, 14.334], [-6.038, -7.118, 14.34], [-6.056, 2.423, 14.309], [-8.915, -4.812, 14.321], [-3.198, -0.027, 14.275], [-3.287, -4.756, 14.353], [-8.036, -3.06, 14.982], [-2.043, 1.492, 15.01], [-1.958, -3.275, 15.116], [-10.733, -4.106, 14.971], [-4.754, 0.973, 15.191], [-5.146, -3.934, 15.022], [-9.054, -0.487, 16.98], [-12.023, 3.248, 16.954], [-9.398, 2.136, 17.044], [-11.279, -1.877, 16.947], [-8.416, -2.99, 16.972], [-11.543, 0.643, 16.969], [-10.714, -4.406, 16.964], [-13.923, -0.81, 16.877], [-12.957, -5.881, 16.969], [-10.486, -7.008, 16.828], [-13.422, -3.331, 17.024], [-12.7, -8.46, 17.024], [-15.576, -4.83, 16.912], [-10.065, 0.694, 19.175], [-7.468, -0.395, 19.159], [-10.479, 3.275, 19.123], [-12.281, -0.741, 19.119], [-9.632, -1.879, 19.137], [-12.664, 1.807, 19.129], [-11.857, -3.312, 19.135], [-9.141, -4.396, 19.107], [-14.065, -4.745, 19.123], [-11.29, -5.865, 19.064], [-14.501, -2.21, 19.132], [-13.573, -7.289, 19.181], [-11.028, -8.421, 19.118], [-11.139, 1.862, 21.285], [-8.497, 0.766, 21.285], [-5.856, -0.329, 21.285], [-13.34, 0.401, 21.285], [-10.698, -0.694, 21.285], [-8.057, -1.789, 21.285], [-12.899, -2.154, 21.285], [-10.258, -3.25, 21.285], [-15.1, -3.614, 21.285], [-12.459, -4.71, 21.285], [-9.818, -5.805, 21.285], [-14.66, -6.17, 21.285], [-12.019, -7.265, 21.285], [-9.084, -0.572, 23.472], [-12.166, 3.078, 23.472], [-9.524, 1.983, 23.472], [-11.285, -2.033, 23.472], [-8.644, -3.128, 23.472], [-11.726, 0.523, 23.472], [-10.845, -4.588, 23.472], [-13.926, -0.937, 23.472], [-13.046, -6.048, 23.472], [-10.405, -7.144, 23.472], [-13.486, -3.493, 23.472], [-12.606, -8.604, 23.472], [-15.687, -4.953, 23.472]]}, "structure_relaxed_by_DFT": {"cell_angstrom": [[-5.723, 4.746, 0.0], [-5.723, -9.492, 0.0], [0.0, 0.0, 28.972]], "elements": ["O", "O", "O", "O", "O", "O", "Sn", "Sn", "Sn", "Sn", "Sn", "Sn", "O", "O", "O", "O", "O", "O", "O", "O", "O", "O", "O", "O", "Sn", "Sn", "Sn", "Sn", "Sn", "Sn", "O", "O", "O", "O", "O", "O", "O", "O", "O", "O", "O", "O", "Sn", "Sn", "Sn", "Sn", "Sn", "Sn", "O", "O", "O", "O", "O", "O", "O", "O", "O", "O", "O", "O", "Sn", "Sn", "Sn", "Sn", "Sn", "Sn", "O", "O", "O", "O", "O", "O", "Rh", "Rh", "Rh", "Rh", "Rh", "Rh", "Rh", "Rh", "Rh", "Rh", "Rh", "Rh", "Rh", "Rh", "Rh", "Rh", "Rh", "Rh", "Rh", "Rh", "Rh", "Rh", "Rh", "Rh", "Rh", "Rh", "Rh", "Rh", "Rh", "Rh", "Rh", "Rh", "Rh", "Rh", "Rh", "Rh", "Rh", "Rh", "Rh", "Rh", "Rh", "Rh", "Rh", "Rh", "Rh", "Rh", "Rh", "Rh", "Rh", "Rh", "Rh", "Rh"], "positions_angstrom": [[-4.739, -6.24, 5.5], [-4.739, 3.252, 5.5], [-4.739, -1.494, 5.5], [-7.601, -0.881, 5.5], [-7.601, -5.627, 5.5], [-1.878, -0.881, 5.5], [-6.362, -2.191, 6.372], [-6.362, -6.936, 6.372], [-6.362, 2.555, 6.372], [-9.223, -4.93, 6.372], [-3.501, -0.184, 6.372], [-3.501, -4.93, 6.372], [-8.072, -3.282, 7.063], [-2.35, 1.464, 7.063], [-2.35, -3.282, 7.063], [-5.211, -8.584, 7.063], [-5.211, 0.908, 7.063], [-5.211, -3.838, 7.063], [-6.555, -1.454, 8.25], [-6.555, -6.2, 8.25], [-6.555, 3.292, 8.25], [-3.694, -5.666, 8.251], [-9.416, -5.666, 8.251], [-3.694, -0.92, 8.251], [-8.227, -2.419, 8.975], [-8.227, -7.165, 8.975], [-2.504, -2.419, 8.975], [-11.088, -4.701, 8.975], [-5.366, 0.045, 8.975], [-5.366, -4.701, 8.975], [-7.017, -3.824, 9.797], [-1.295, 0.922, 9.797], [-7.017, 0.922, 9.797], [-9.879, -3.295, 9.797], [-4.156, 1.451, 9.797], [-4.156, -3.295, 9.797], [-5.448, -5.631, 10.839], [-5.454, 3.846, 10.831], [-5.472, -0.884, 10.838], [-8.327, -1.479, 10.838], [-8.304, -6.24, 10.835], [-2.599, -1.491, 10.84], [-4.271, -7.133, 11.649], [-4.261, 2.365, 11.626], [-4.295, -2.357, 11.658], [-7.121, -4.753, 11.654], [-1.4, -0.002, 11.626], [-7.162, 0.019, 11.64], [-5.969, -3.243, 12.489], [-5.953, -8.012, 12.452], [-5.926, 1.46, 12.463], [-8.828, -3.907, 12.432], [-3.084, 0.867, 12.413], [-3.109, -3.819, 12.495], [-4.384, -6.215, 13.485], [-4.323, 3.197, 13.488], [-4.424, -1.421, 13.518], [-7.266, -0.852, 13.474], [-7.179, -5.641, 13.519], [-1.522, -0.934, 13.467], [-6.163, -2.284, 14.337], [-6.021, -7.132, 14.356], [-6.039, 2.421, 14.289], [-8.897, -4.828, 14.322], [-3.178, -0.026, 14.262], [-3.236, -4.778, 14.351], [-7.974, -3.107, 14.945], [-2.036, 1.476, 14.988], [-1.912, -3.3, 15.068], [-10.727, -4.125, 14.937], [-4.732, 0.986, 15.197], [-4.874, -3.662, 15.162], [-9.054, -0.601, 16.963], [-12.109, 3.183, 16.99], [-9.494, 2.011, 16.97], [-11.301, -1.939, 16.973], [-8.48, -3.086, 16.934], [-11.648, 0.55, 16.948], [-10.779, -4.508, 16.921], [-13.966, -0.884, 16.894], [-13.029, -5.976, 16.931], [-10.476, -7.11, 16.843], [-13.445, -3.419, 17.002], [-12.728, -8.534, 16.988], [-15.665, -4.922, 16.877], [-10.124, 0.6, 19.137], [-7.526, -0.466, 19.13], [-10.535, 3.18, 19.099], [-12.367, -0.828, 19.089], [-9.665, -1.97, 19.107], [-12.734, 1.721, 19.12], [-11.881, -3.393, 19.105], [-9.231, -4.484, 19.085], [-14.104, -4.832, 19.087], [-11.413, -5.949, 19.043], [-14.564, -2.295, 19.097], [-13.674, -7.38, 19.12], [-11.054, -8.506, 19.104], [-11.198, 1.776, 21.248], [-8.557, 0.681, 21.248], [-5.916, -0.414, 21.248], [-13.399, 0.316, 21.248], [-10.758, -0.779, 21.248], [-8.117, -1.874, 21.248], [-12.959, -2.239, 21.248], [-10.318, -3.335, 21.248], [-15.16, -3.7, 21.248], [-12.519, -4.795, 21.248], [-9.878, -5.89, 21.248], [-14.72, -6.255, 21.248], [-12.079, -7.35, 21.248], [-9.144, -0.657, 23.435], [-12.225, 2.993, 23.435], [-9.584, 1.898, 23.435], [-11.345, -2.118, 23.435], [-8.704, -3.213, 23.435], [-11.785, 0.438, 23.435], [-10.905, -4.673, 23.435], [-13.986, -1.022, 23.435], [-13.106, -6.134, 23.435], [-10.465, -7.229, 23.435], [-13.546, -3.578, 23.435], [-12.666, -8.689, 23.435], [-15.747, -5.038, 23.435]]}, "run_times": ["search of a film's placings with PET-MAD (124 atoms): 80 s on 16 vCPUs (AMD EPYC).", "r²SCAN+rVV10 relaxation of a slab, 5 runs (52 to 124 atoms): 40 to 1,246 s each on 16 vCPUs (AMD EPYC, Intel Xeon).", "r²SCAN+rVV10 levels of a slab (124 atoms): 136 s on 16 vCPUs (AMD EPYC)."]}